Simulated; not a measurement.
{"material": "amorphous Si₉₁Zr₉ oxynitride with 39% N", "nominal_atomic_percent": {"N": 24.41, "O": 38.18, "Si": 34.04, "Zr": 3.37}, "how_its_cells_were_made": "The learned potential PET-MAD-S 1.6 cooled 6 melts of about 98 atoms (starting temperature 3800 to 4300 K) at 85 to 95 K/ps, with its pressure corrected to DFT's, to 45% of their starting temperature, and then to 300 K in a few ps. VASP, in r²SCAN+rVV10 without spin, then relaxed each glass's atoms and volume at 0 K. Springs kept the hot anions from pairing. So fast a quench leaves more disorder than a real glass has, and the composition may really crystallise or unmix.", "cell": "Number 1 of 6. One cell's values scatter about the glass's.", "atoms_in_the_cell": {"N": 24, "O": 38, "Si": 34, "Zr": 3}, "structure": {"method": "A learned potential's quench, last relaxed in r²SCAN+rVV10 by our DFT code.", "cubic_cell_side_angstrom": 10.743, "positions_angstrom": {"N": [[1.44, 9.76, 4.81], [3.8, 9.27, 4.52], [1.66, 7.43, 7.9], [3.66, 9.65, 0.39], [4.3, 1.08, 9.41], [4.77, 2.48, 7.33], [10.53, 7.43, 5.16], [6.98, 0.49, 8.76], [9.19, 9.87, 10.04], [8.01, 1.81, 0.33], [0.04, 10.05, 6.9], [1.29, 2.02, 8.95], [4.07, 3.64, 4.96], [8.89, 3.75, 2.21], [6.23, 4.83, 3.14], [3.03, 1.69, 0.84], [0.38, 0.7, 0.52], [9.26, 9.38, 4.35], [2.33, 7.85, 2.66], [5.36, 7.46, 3.49], [1.97, 5.67, 5.9], [10.72, 4.72, 4.19], [4.25, 6.03, 6.68], [10.33, 3.46, 0.02]], "O": [[2.22, 2.5, 6.68], [0.96, 2.6, 2.39], [6.56, 2.4, 2.63], [0.86, 5.91, 1.26], [2.06, 4.05, 0.16], [9.63, 1.48, 9.06], [3.97, 6.16, 1.4], [5.65, 0.59, 1.06], [4.39, 4.11, 10.49], [9.99, 2.07, 4.09], [6.03, 6.15, 10.67], [7.9, 0.18, 2.53], [2.03, 10.67, 2.52], [8.23, 7.2, 9.9], [5.77, 8.13, 6.21], [7.94, 4.54, 10.23], [0.67, 8.56, 0.58], [2.7, 9.73, 7.26], [3.9, 3.58, 2.28], [3.69, 5.63, 3.77], [6.68, 6.06, 8.11], [0.2, 5.73, 9.58], [6.63, 5.9, 5.48], [5.43, 10.59, 7.06], [1.23, 9.76, 9.28], [10.22, 7.64, 2.5], [10.41, 5.59, 7.0], [3.68, 6.76, 9.64], [7.85, 3.43, 4.75], [2.55, 4.8, 8.37], [9.58, 2.49, 6.63], [5.49, 8.79, 8.92], [7.82, 8.87, 7.81], [10.12, 7.94, 8.41], [8.02, 0.86, 5.21], [3.52, 0.89, 5.34], [6.53, 9.75, 4.34], [8.05, 6.93, 3.59]], "Si": [[7.25, 5.93, 9.67], [0.17, 6.53, 8.21], [3.45, 5.2, 5.39], [6.6, 6.32, 3.9], [6.44, 9.72, 8.02], [5.37, 8.72, 4.68], [10.44, 3.41, 3.23], [10.66, 9.21, 5.38], [2.4, 9.38, 3.44], [0.31, 5.75, 5.43], [7.02, 1.19, 1.62], [9.43, 7.72, 3.89], [4.47, 5.81, 10.65], [0.09, 1.98, 10.1], [8.33, 0.7, 9.74], [0.14, 9.89, 10.56], [5.88, 6.54, 6.76], [5.42, 1.14, 8.16], [8.69, 3.44, 0.5], [3.34, 3.34, 0.83], [3.74, 2.33, 6.01], [7.48, 3.64, 3.18], [4.68, 4.21, 3.48], [1.57, 1.23, 1.68], [4.2, 0.49, 0.26], [1.15, 9.11, 7.78], [2.7, 6.11, 7.45], [3.84, 6.99, 2.76], [2.91, 10.16, 5.67], [7.96, 10.43, 4.09], [0.86, 7.45, 1.74], [8.84, 2.25, 5.23], [0.64, 4.82, 0.08], [8.75, 8.5, 9.09]], "Zr": [[3.11, 2.88, 8.71], [3.56, 8.83, 9.45], [0.41, 1.48, 7.22]]}}, "density": {"method": "The volume that VASP's r²SCAN+rVV10 gave after the learned potential's quench.", "known_error": "It was 4% from the measured density (root mean square) in 45 oxide glasses and dense films.", "g_per_cm3": 2.91}, "thermal_conductivity": {"method": "Calculated by the harmonic theory of Allen and Feldman, in r²SCAN+rVV10 without spin, by our plane-wave PAW DFT code. That relaxed the cell's atoms again at its volume, to 0.003 eV/Å, and found its force constants by perturbation theory, at 500 eV and Γ. They were interpolated to 4×4×4 wavevectors, with the long-ranged forces of the Born charges. A mode's diffusivity sums its couplings to the others by the heat flux, and we gave that sum's delta function a Gaussian's standard deviation of 1.6 meV, which is four spacings of the lower half of the modes. The modes have Bose–Einstein statistics, and the structure is frozen at every temperature. Anharmonicity, the long free paths of sound waves, any electrons' heat and a film's interfaces are left out.", "known_error": "It usually reads low, and it failed its check on films. For about 55 bulk oxide glasses at room temperature, it gave a median 0.8 of the measured value, and 0.65 to 1.1 for eight in ten. About a quarter of those were measured as diffusivities, which we multiplied by our own heat capacities. For 19 oxide and nitride films the median was 0.8 too, but that range was 0.5 to 1.6, and it predicted the changes between one laboratory's films no better than assuming none. In–Zn and In–Ga–Zn oxides read 0.45 to 0.75, and no oxide of Hf or Zr could be checked. Other temperatures are nearly unchecked, and the cold values can be much lower still, as Si₃N₄'s was at 100 K.", "at_300_k_w_per_m_k": 1.04, "along_x_y_and_z_at_300_k_w_per_m_k": [1.08, 1.08, 0.955], "by_temperature_w_per_m_k": {"100 K": 0.439, "150 K": 0.656, "200 K": 0.82, "250 K": 0.944, "300 K": 1.04, "400 K": 1.17, "500 K": 1.25, "600 K": 1.31}}, "dielectric_response": {"method": "Perturbation theory in r²SCAN+rVV10 by our DFT code, on a shifted 2×2×2 mesh, with the ions' part from the harmonic modes at Γ. One soft mode can dominate that part in a cell.", "known_error": "These weren't themselves checked against measurements. In 356 oxide cells both constants were a median 2% above those of a method in VASP, whose static constant erred by about 25% against measured oxides. That one was 1.6 to 1.8 times too high for five of nine films with much La or Zr, and only 0.4 to 0.6 of the four highest measured constants, those of Nb₂O₅, SrTa₂O₆, LaLuO₃ and a bismuth borate.", "electronic_dielectric_constant": 3.12, "static_dielectric_constant": 7.05, "mean_born_charges_e": {"N": -2.22, "O": -1.91, "Si": 3.34, "Zr": 4.11}}, "run_times": ["r²SCAN+rVV10 relaxation, perturbation theory with a field and Allen–Feldman sums in our DFT code (99 atoms): 408 s on 16 vCPUs (AMD EPYC)."]}